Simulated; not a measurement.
{"formula": "Sr2InNbO6", "space_group": "P2_1/c", "property": "surface energy and band edges", "of": {"face": "(1 0 -1)", "termination": "O, with O at 0.13 Å and O at 0.90 Å beneath it as cut"}, "method": {"name": "r²SCAN on a slab, with HSE06 for the band edges that are marked so", "program": "dft", "known_error": "In our tests on ten faces, ionisation energies were on average 0.4 eV off in HSE06 and 0.8 in r²SCAN, and up to 1.1 and 1.7 too low (MgO), and seven faces' affinities 0.3 and 0.4 eV off on average, and up to 0.9 and 1.2; the surface energy is untested."}, "notes": ["The band edges are the crystal's own, and leave out the face's states in the gap.", "The cut breaks 12.8 Sr–O (2.52 to 2.78 Å), 4.3 In–O (2.16 Å) and 4.3 Nb–O (1.99 Å) bonds per nm², besides 4.3 Sr–O (3.24 Å) contacts, for the two new faces together.", "The slab is bare and stoichiometric. A learned potential (PET-OMat) chose its cut and starting positions, from which r²SCAN relaxed it, with its middle held. A reconstruction may have been missed.", "The remaining notes are on the crystal's structure and ground state.", "In a wide-gap oxide of Ti, V, Nb, Ta, Mo or W, the gap in r²SCAN is typically 0 to 15% below the measured edge of absorption, by our tests."], "caution": "The crystal's structure or ground state is in some doubt; see the notes after the results.", "structure": {"cell": {"a": 5.734, "b": 5.769, "c": 9.947, "beta": 125.29}, "sites": [["Sr", "4e", 0.2435, 0.0303, 0.7496], ["In", "2a", 0, 0, 0], ["Nb", "2d", 0.5, 0, 0.5], ["O", "4e", 0.1909, 0.206, 0.4646], ["O", "4e", 0.2579, 0.7257, 0.4623], ["O", "4e", 0.33, 0.0162, 0.2605]], "relaxed_in": "r²SCAN", "starting_structure": "a measured one from the Crystallography Open Database", "slab": {"atoms": 60, "thickness_A": 17.2, "surface_cell": {"a": 5.77, "b": 8.12, "gamma": 90.0}}}, "values": {"surface_energy_J_per_m2": 1.27, "ionisation_energy_eV": 6.64, "electron_affinity_eV": 2.42, "ionisation_energy_hse06_eV": 7.36, "electron_affinity_hse06_eV": 2.08, "gap_at_face_eV": 3.05, "filled_surface_states_above_valence_top_eV": 0.77, "empty_surface_states_below_conduction_bottom_eV": 0.4, "tensile_surface_stress_averaged_over_directions_N_per_m": 1.2, "outer_atoms_move_out_from_slab_middle_A": {"O": -0.29}}, "ground_state": {"method": "r²SCAN", "program": "dft", "energy_above_hull_meV_per_atom": 0, "magnetic_order": "none"}, "notes_on_the_results": {"notes": ["The remaining notes are on the crystal's structure and ground state.", "Learned potentials relaxed some other structures of this formula and put them higher, and DFT didn't calculate them, so one may still be lower."]}, "run_times": {"this_property": ["The learned potential PET-OMat, first guess at the structure, which DFT may not use (20 atoms): 10 s on 4 vCPUs (AMD EPYC).", "The learned potential PET-OMat, screening and relaxations of candidate slabs, 4 runs (at most 128 atoms): from 69 s (1 face) to 8.8 min (14 faces) on 16 vCPUs (Intel Xeon), summing to 14 min.", "r²SCAN relaxation in a fixed cell, 8 runs (cell with vacuum): from 32 s (40 atoms, 9 k-points, 7 steps) to 65 s (60 atoms, 6 k-points, 9 steps) on 16 vCPUs (AMD EPYC), summing to 5.9 min.", "r²SCAN single point, 10 runs (cell with vacuum): from 18 s (40 atoms, 9 k-points) to 52 s (60 atoms, 16 k-points) on 16 vCPUs (AMD EPYC), summing to 6.3 min.", "r²SCAN single point, 6 runs: from 10 s (20 atoms, 48 k-points) to 43 s (40 atoms, 6 k-points, cell with vacuum) on 4 vCPUs (AMD EPYC), summing to 2.8 min.", "r²SCAN single point with band energies, 4 runs (60 atoms, cell with vacuum): from 82 s (12 k-points, bands at 22 k-points) to 2.0 min (12 k-points, bands at 29 k-points) on 16 vCPUs (AMD EPYC), summing to 6.8 min.", "r²SCAN single point with band energies, 2 runs (20 atoms, bands at 1 k-point): 11 s (24 k-points) and 13 s (36 k-points) on 4 vCPUs (AMD EPYC).", "HSE06 single point with band energies (20 atoms, 24 k-points, bands at 5 k-points): 30 s on 16 vCPUs (AMD EPYC).", "HSE06 single point, 4 runs (40 atoms, cell with vacuum): from 11 min to 14 min (both of those: 6 k-points) on 16 vCPUs (AMD EPYC), summing to 49 min.", "Together these used 22 vCPU-hours.", "These runs were for 4 cuts of its faces together."]}}